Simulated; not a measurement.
{"formula": "CsK2RhO4", "space_group": "I-42m", "property": "band gap", "method": {"name": "HSE06, without phonons or spin–orbit coupling, but for the values that name the coupling", "program": "dft", "known_error": "In our tests on 13 compounds of Ru, Rh or Os without moments, to which it gave under 2.3 eV, HSE06's gap was always wider than the measured one, by 0.35 eV on average."}, "notes": ["If this gap lies between the filled and the empty d levels of Rh, excitations within that shell can absorb light far below it.", "HSE06's band edges were sought on its k-mesh, at points where the ground state's bands lie at or near their edges, and where its own levels pointed to a narrower gap. So a place that symmetry doesn't fix is usually taken from those bands, and is only rough.", "Coordinates of k are in the reciprocal axes of the conventional cell."], "values": {"band_gap_eV": 2.53, "gap_type": "indirect", "valence_top_at": "zone-boundary point k = (0.5, 0.5, 0.5)", "conduction_bottom_at": "near k = (0.36, 0, 0)", "least_direct_gap_eV": 2.57, "least_direct_gap_at": "zone-boundary point k = (0.5, 0.5, 0)", "band_gap_with_spin_orbit_eV": 2.54}, "structure": {"cell": {"a": 6.554, "c": 7.765}, "sites": [["Cs", "2a", 0, 0, 0], ["K", "4d", 0, 0.5, 0.25], ["Rh", "2b", 0, 0, 0.5], ["O", "8i", 0.1678, 0.1678, 0.3735]], "relaxed_in": "r²SCAN", "starting_structure": "a calculated one from the Alexandria database"}, "ground_state": {"method": "r²SCAN", "program": "dft", "energy_above_hull_meV_per_atom": 64, "band_gap_eV": 1.12, "magnetic_order": "none"}, "notes_on_the_results": {"notes": ["The gap with spin–orbit coupling is HSE06's, plus the 0.01 eV that the coupling adds to the gap in r²SCAN on this structure."]}, "run_times": {"this_property": ["HSE06 single point with band energies (8 atoms, 5×5×5 k-mesh, bands at 6 k-points): 33 s on 16 vCPUs (Intel Xeon).", "r²SCAN+SOC single point with band energies (8 atoms, 75 k-points, with a search for the band edges over many further k-points): 23 s on 16 vCPUs (Intel Xeon).", "Together these used 15 vCPU-minutes.", "Of these, the runs added for a study of the band edges with spin–orbit coupling (methods run: r²SCAN+SOC) used 6.1 vCPU-minutes.", "A calculation may also rest on runs that weren't added for it."]}}